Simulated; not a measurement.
{"material": "amorphous Ge₂₈Se₄₉Te₂₃", "nominal_atomic_percent": {"Ge": 28.0, "Se": 49.0, "Te": 23.0}, "how_its_cells_were_made": "A learned potential (a NEP) cooled 6 melts of about 100 atoms (starting temperature 1200 K) at 0.7 K/ps, under 0.3 GPa, and another, PET-MAD, annealed them. VASP, in r²SCAN+rVV10 without spin, then relaxed each glass's atoms and volume at 0 K. The melts were cooled under a load, which was chosen to bring six trial glasses near their measured densities. So fast a quench leaves more disorder than a real glass has, and the composition may really crystallise or unmix.", "cell": "Number 3 of 6. One cell's values scatter about the glass's.", "atoms_in_the_cell": {"Ge": 28, "Se": 49, "Te": 23}, "structure": {"method": "A learned potential's quench, last relaxed in r²SCAN+rVV10 by our DFT code.", "cubic_cell_side_angstrom": 14.647, "positions_angstrom": {"Ge": [[9.56, 7.89, 11.09], [12.96, 6.51, 3.95], [10.67, 0.42, 8.31], [0.49, 11.92, 13.97], [2.2, 12.7, 2.77], [13.36, 6.98, 12.07], [5.0, 12.77, 7.72], [12.19, 10.66, 12.15], [4.65, 13.45, 12.92], [4.55, 1.37, 0.05], [12.5, 6.89, 0.95], [10.38, 0.12, 3.38], [11.49, 1.02, 12.35], [11.01, 10.28, 1.11], [4.08, 9.67, 12.15], [14.13, 14.31, 2.57], [14.16, 2.64, 13.06], [7.54, 14.38, 7.6], [3.96, 7.88, 8.26], [2.99, 9.03, 0.52], [8.13, 0.04, 11.19], [9.76, 11.23, 3.81], [5.82, 7.24, 3.72], [2.31, 1.9, 3.07], [7.32, 6.01, 13.1], [6.51, 4.48, 0.88], [7.01, 6.11, 9.46], [4.35, 4.31, 7.85]], "Se": [[10.75, 8.2, 14.64], [2.83, 2.77, 0.9], [13.72, 0.25, 12.24], [8.96, 11.41, 1.56], [11.87, 10.26, 3.32], [12.49, 14.27, 6.91], [2.8, 12.53, 6.87], [1.12, 13.96, 0.79], [13.93, 5.79, 14.04], [5.0, 7.09, 10.27], [11.69, 7.33, 5.82], [8.95, 1.49, 6.98], [8.47, 9.83, 5.23], [8.74, 7.63, 8.87], [8.68, 5.17, 0.19], [10.2, 10.15, 10.96], [5.15, 5.75, 14.04], [2.42, 8.03, 13.15], [3.06, 6.12, 6.92], [11.63, 5.24, 2.43], [11.96, 14.09, 1.7], [7.73, 4.64, 11.2], [1.27, 10.53, 1.26], [6.0, 4.75, 3.15], [3.19, 7.42, 2.36], [11.8, 2.92, 13.7], [6.73, 2.26, 0.15], [10.03, 13.17, 5.13], [0.21, 5.28, 4.59], [4.24, 1.06, 12.35], [6.67, 4.77, 7.56], [12.02, 11.83, 14.22], [5.5, 9.21, 7.06], [4.75, 13.69, 0.65], [11.12, 6.18, 11.65], [13.98, 8.03, 2.41], [7.07, 8.32, 1.96], [3.75, 3.95, 10.15], [3.49, 14.63, 3.69], [0.18, 12.65, 4.11], [6.53, 13.04, 5.9], [14.01, 9.21, 12.51], [10.96, 2.21, 4.27], [2.95, 3.61, 4.6], [14.56, 1.89, 3.24], [7.76, 8.27, 12.59], [5.52, 0.2, 8.84], [8.39, 0.08, 2.11], [9.8, 14.13, 12.9]], "Te": [[1.84, 2.34, 9.76], [1.5, 13.51, 8.83], [9.2, 13.0, 9.1], [6.8, 12.37, 11.93], [14.12, 4.42, 6.93], [5.21, 10.18, 14.62], [12.99, 12.27, 10.26], [4.09, 11.11, 3.86], [14.03, 3.72, 10.26], [2.43, 9.01, 4.22], [0.02, 0.84, 7.54], [8.75, 7.74, 3.8], [10.83, 2.24, 10.12], [2.6, 12.09, 12.11], [11.46, 4.87, 6.52], [8.7, 3.59, 3.7], [12.64, 9.98, 8.62], [4.12, 2.14, 6.39], [5.96, 10.77, 9.14], [7.14, 1.35, 3.91], [0.34, 9.87, 7.26], [2.06, 9.31, 9.4], [0.44, 6.32, 10.27]]}}, "density": {"method": "The volume that VASP's r²SCAN+rVV10 gave after the learned potential's quench.", "known_error": "It was about 4% under the measured density in 32 chalcogenide glasses and films.", "g_per_cm3": 4.67}, "thermal_conductivity": {"method": "Calculated by the harmonic theory of Allen and Feldman, in r²SCAN+rVV10 without spin, by our plane-wave PAW DFT code. That relaxed the cell's atoms again at its volume, to 0.003 eV/Å, and found its force constants by perturbation theory, at 300 eV and Γ. They were interpolated to 4×4×4 wavevectors, with the long-ranged forces of the Born charges. A mode's diffusivity sums its couplings to the others by the heat flux, and we gave that sum's delta function a Gaussian's standard deviation of 0.35 meV, which is four spacings of the lower half of the modes. The modes have Bose–Einstein statistics, and the structure is frozen at every temperature. Anharmonicity, the long free paths of sound waves, any electrons' heat and a film's interfaces are left out.", "known_error": "It usually reads low, and it failed its check on changes. For about 35 chalcogenide glasses and films at room temperature, it gave a median of about 0.75 of the measured value, and 0.6 to 1.15 for eight in ten. Most bulk selenides read about 0.7, as did Ge₂Sb₂Te₅, the best-measured film, while one laboratory's films and two Te-rich glasses mostly read high. It followed the changes among bulk Ge–Ga–Se glasses, but among like tellurides it did worse than assuming none. Other temperatures are unchecked, and many such glasses soften or crystallise below 600 K.", "at_300_k_w_per_m_k": 0.131, "along_x_y_and_z_at_300_k_w_per_m_k": [0.145, 0.145, 0.104], "by_temperature_w_per_m_k": {"100 K": 0.121, "150 K": 0.127, "200 K": 0.129, "250 K": 0.13, "300 K": 0.131, "400 K": 0.132, "500 K": 0.132, "600 K": 0.133}}, "dielectric_response": {"method": "Perturbation theory in r²SCAN+rVV10 by our DFT code, on one shifted k-point, with the ions' part from the harmonic modes at Γ. One soft mode can dominate that part in a cell.", "known_error": "These weren't checked against measurements, and defect levels in a quenched cell's gap can inflate them. In 99 chalcogenide cells the electronic constant was a median 6% above that of a method in VASP, and the static one 9%.", "electronic_dielectric_constant": 8.43, "static_dielectric_constant": 12.0, "mean_born_charges_e": {"Ge": 2.38, "Se": -1.35, "Te": -0.03}}, "run_times": ["r²SCAN+rVV10 relaxation, perturbation theory with a field and Allen–Feldman sums in our DFT code (100 atoms): 1,154 s on 16 vCPUs (AMD EPYC)."]}